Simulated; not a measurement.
{"formula": "Rb2LiAlH6", "space_group": "P-3m1", "property": "orbital make-up of the electronic states", "method": {"name": "r²SCAN, with Löwdin's projections of the states", "program": "our DFT code", "known_error": "In our tests on 61 crystals, our DFT code and VASP agreed within 0.05 eV on a centre and 1 point on a share nine times in ten, but another choice of orbitals often changes a share by 10 to 60% of itself, and typically moves a centre by 0.1 eV, or by 0.3 for an early metal's d and 0.7 for a metal's p."}, "notes": ["Our DFT code projects the states on free atoms' orbitals, made orthogonal by Löwdin's method, and our own script averages over energy, so counts and shares are approximate.", "A shell's centre is the mean energy of the middle 80% of its filled states, over all its element's atoms, and its marks are the means around their 10% and 90% points. Its count includes its share of the bonds, so a formally empty shell has one too.", "Energies are from the valence-band top, and states are counted down to −12 eV, or −17 for Rb 4p and Al 3p. A shell may have gaps between its marks, so its centre is a mean and needn't be a level. Weight in a distant band can pull a mark far out, and the centre too.", "The shares of the highest filled and the lowest empty state are means over any states that are degenerate with them. Those within 0.3 eV can differ, since a flatter band nearby can outweigh that state.", "These states are calculated without spin–orbit coupling, which would split Rb 4p.", "The remaining notes are on the crystal's structure and ground state.", "The gap in r²SCAN is typically 20 to 30% too narrow, by our tests."], "caution": "Some of these results are doubtful; see the notes after them.", "values": {"filled_shells": {"Rb 4p": {"electrons_per_atom": 6.0, "centre_eV": -10.46, "lower_mark_eV": -10.7, "upper_mark_eV": -10.3}, "Al 3p": {"electrons_per_atom": 2.3, "centre_eV": -2.72, "lower_mark_eV": -4.0, "upper_mark_eV": -2.2}, "H 1s": {"electrons_per_atom": 1.4, "centre_eV": -1.99, "lower_mark_eV": -5.3, "upper_mark_eV": -0.4}}, "shares_within_0.3_eV_of_the_valence_band_top_percent": {"H 1s": 97, "the rest": 3}, "shares_within_0.3_eV_of_the_conduction_band_bottom_percent": {"H 1s": 1, "Al 3p": 1, "the rest": 98}, "shares_of_the_highest_filled_state_percent": {"H 1s": 98, "the rest": 2}, "shares_of_the_lowest_empty_state_percent": {"the rest": 100}}, "structure": {"cell": {"a": 5.875, "c": 4.871}, "sites": [["Rb", "2d", "1/3", "2/3", 0.2517], ["Li", "1a", 0, 0, 0], ["Al", "1b", 0, 0, 0.5], ["H", "6i", 0.1377, 0.8623, 0.7194]], "relaxed_in": "r²SCAN", "starting_structure": "a calculated one, made by putting other elements into a structure from the Materials Project or the Crystallography Open Database and relaxing it with the learned potential PET-OMat"}, "ground_state": {"method": "r²SCAN", "program": "our DFT code", "energy_above_hull_meV_per_atom": 0, "magnetic_order": "none"}, "notes_on_the_results": {"notes": ["The highest energy at which Rb 4p holds most of the states is −10.29 eV, and the next band begins 3.80 eV above that.", "The rest of the states lies in shells that aren't named, such as most elements' outer s, or in no orbital, as between the atoms. At the conduction-band bottom it is so large that the named shells are a poor description. Most metals' empty p shells aren't projected on, so their neighbours' counts and shares take in part of that weight."]}, "run_times": {"this_property": ["Our DFT code, r²SCAN single point with density of states (10 atoms, 5×5×5 k-mesh, 1,452-point k-mesh for the density of states): 5 s on 16 vCPUs (AMD EPYC)."]}}